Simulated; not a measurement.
{"formula": "CsAgPuCl6", "space_group": "P-31c", "property": "band gap", "method": {"name": "HSE06, without phonons or spin–orbit coupling", "program": "dft", "known_error": "We have no test on such magnets, and in our tests on four magnetic dioxides of actinides HSE06 missed the measured gap by 0.3 eV on average."}, "notes": ["The least direct gap is taken within one spin.", "HSE06's band edges were sought on its k-mesh, at points where the ground state's bands lie at or near their edges, and where its own levels pointed to a narrower gap. So a place that symmetry doesn't fix is usually taken from those bands, and is only rough.", "Spin–orbit coupling, which is left out, splits a partly filled f shell, and may change this gap markedly.", "Coordinates of k are in the reciprocal axes of the conventional cell.", "The remaining notes are on the crystal's structure and ground state.", "A partly filled 5f shell has several states in r²SCAN, and a calculation can end in one that is up to 0.1 eV per atom above the lowest, with another gap and another ranking of the magnetic orders.", "r²SCAN puts the filled 5f levels of plutonium too high and the empty ones too low, so the real gap may be much wider than r²SCAN's, as it was by 1.5 to 2 eV in our tests of three dioxides.", "r²SCAN+rVV10 can choose the wrong magnetic order, or give one to a crystal that really has none."], "caution": "The crystal's structure or ground state is in some doubt; see the notes after the results.", "values": {"band_gap_eV": 1.83, "gap_type": "indirect", "valence_top_at": "Γ", "conduction_bottom_at": "M", "least_direct_gap_eV": 1.86, "least_direct_gap_at": "near k = (0.13, 0.12, 0.39)", "band_gap_with_spin_orbit_eV": null}, "structure": {"cell": {"a": 6.767, "c": 15.85}, "sites": [["Cs", "2b", 0, 0, 0], ["Ag", "2c", "1/3", "2/3", 0.25], ["Pu", "2d", "2/3", "1/3", 0.25], ["Cl", "12i", 0.0133, 0.3614, 0.6536]], "relaxed_in": "r²SCAN+rVV10", "starting_structure": "a calculated one from the Alexandria database"}, "ground_state": {"method": "r²SCAN+rVV10", "program": "dft", "energy_above_hull_meV_per_atom": 56, "band_gap_eV": 0.62, "band_gap_with_spin_orbit_eV": 0.78, "magnetic_order": "ferromagnetic", "kind_of_order_is_decided_in_this_method": false}, "notes_on_the_results": {"notes": ["Both edges belong to the majority spin.", "HSE06 with spin–orbit coupling isn't set up here for magnets. The change that the coupling makes in r²SCAN+rVV10 would leave a gap of 1.98 eV, but what it does to this partly filled shell there needn't hold in HSE06.", "The remaining notes are on the crystal's structure and ground state.", "The ground state's moments on plutonium are the spins alone, without the orbital moments that spin–orbit coupling brings. The real moments on plutonium, and their order, may be quite different, or they may vanish.", "The magnetic order is undecided, since the lowest states are too close to rank with confidence.", "A distortion to a lower symmetry strains the crystal by up to 1.5% and shifts atoms by up to 0.05 Å, which is averaged out in the structure that is given."]}, "run_times": {"this_property": ["HSE06 single point with band energies, 2 runs (18 atoms, 12 k-points, bands at 8 k-points, spin-polarised): 13 to 21 min each on 32 vCPUs (Intel Xeon).", "PBEsol+U single point, 2 runs (18 atoms, 9 k-points, spin-polarised): 34 s to 6.4 min each on 4 vCPUs (Intel Xeon).", "PBEsol+U search for the lowest filling of the orbitals (18 atoms, 9 k-points, spin-polarised, light settings): 6.8 min on 4 vCPUs (Intel Xeon).", "Together these used 19 vCPU-hours."]}}